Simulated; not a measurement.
{"material": "Fm-3m Ni(111) on Cmcm NiB(010)", "family": "joints between two conductors", "design": {"substrate": "NiB", "film": "Ni", "fit": 1}, "method": "One abrupt interface between two stoichiometric slabs in vacuum, at 0 K, with the film strained to the substrate. Indices are on the axes of each space group's standard setting. Each crystal was relaxed beforehand in r²SCAN+rVV10 in VASP. The learned potential PET-MAD ranked its faces and endings, and with D3 chose the arrangement, and but for magnetic metals and some other magnets set the film's thinning and inner displacements and each slab's far face, which DFT holds as they are. r²SCAN+rVV10 in our DFT code (PAW, 480 eV, dipole correction) relaxed up to 6 Å on each side of the interface, and the same atoms of each slab alone, for up to three pairs of endings. The values are those of the pair with the highest work of separation less the cost of its two cuts, which is the potential's less what the bare slabs gain in DFT.", "check_against_measurements": {"summary": "The works were compared with published values for 30 pairs. The 6 pairs of solid elements, whose values rest on estimated surface energies, were 0.27 J/m² off (root mean square), but the 24 of a metal on a carbide, nitride or boride, mostly measured as liquid drops and then raised by 28% (the median by which the solid metals' calculated surface energies exceed their liquids' measured surface tensions), were 1.3 J/m² too high on average, and their differences hardly beat predicting none (1.15 against 1.26 J/m²). The work functions of 41 faces, nearly all of elements, were 0.31 eV off, and 0.11 eV too low on average. Works between other compounds, and the distance, are unchecked. About a fifth of the library was added after this comparison: most of its magnets, ordered alloys and semimetals, every crystal of over 24 atoms, and those with Pr, Nd or a noble gas.", "properties": {"work of separation": {"bar": "missed, with an error in a change of 1.18 J/m², against a bar of 0.45 and 1.44 for predicting no change", "least_change_taken_as_resolved": "1.45 J/m²"}, "contact potential": {"bar": "missed, with an error in a change of 0.41 eV, against a bar of 0.30 and 0.82 for predicting no change", "least_change_taken_as_resolved": "0.45 eV"}}}, "warnings": ["Nothing tests how far the two crystals would react in time, or whether this interface could be grown. Other faces, endings or oxygen contents can give very different values."], "caution": "Some of these results are doubtful; see the notes after them.", "substrate": {"formula": "NiB", "space_group": "Cmcm", "lattice_lengths_A": [2.908, 7.304, 2.959], "face": "(010)", "cells_in_the_ending": 1, "outer_planes_before_relaxing": "Ni, B at 0.6 Å, B at 1.6 Å, Ni at 2.1 Å", "on_the_relaxed_bare_face": "each element's outermost atom lies at a depth of 0.0 Å for Ni and 0.4 Å for B", "bare_work_function_eV": 5.17}, "film": {"formula": "Ni", "space_group": "Fm-3m", "lattice_lengths_A": [3.469, 3.469, 3.469], "face": "(111)", "cells_in_the_ending": 1, "outer_planes_before_relaxing": "Ni, Ni at 2.0 Å", "note": "The lattice lengths are the unstrained crystal's, and the bare levels the strained film's.", "bare_work_function_eV": 4.99}, "fit": "5 cells of Ni(111) on 3 of NiB(010), with [1-21] along [10-1], in 25.8 Å² and 66 atoms; the film is strained by +1.7% and −2.5% in the plane and +0.5% along its normal", "values": {"work_of_separation_J_per_m2": 3.59, "shortest_distance_across_A": 1.93, "contact_potential_eV": -0.18}, "standard_errors": {}, "definitions": {"work_of_separation_J_per_m2": "The energy to part the interface into two relaxed slabs, with the film still strained.", "shortest_distance_across_A": "The shortest distance between an atom of the substrate and one of the film.", "contact_potential_eV": "The film's work function less the substrate's, on the bare faces that join."}, "search": ["the learned potential PET-MAD, with D3's dispersion, relaxed 32 placings, and has a work of separation of 4.29 J/m² for this one", "NiB ends, before relaxing and in one cell of its face, in Ni, B at 0.6 Å, B at 1.6 Å, Ni at 2.1 Å", "in the search, ferromagnetic Ni kept its bulk's structure throughout"], "other_endings": [], "bonding": "shortest distance across 1.93 Å (Ni–B, the film's atom first); contacts within 1.17 times their covalent radii and 0.7 Å of both atoms' shortest: Ni–B 23.2 per nm² at 1.93–2.17 Å, Ni–Ni 31.0 per nm² at 2.42–2.79 Å", "structure": {"cell_A": [[2.908, 2.959, 0.0], [-5.816, 2.959, 0.0], [0.0, 0.0, 34.56]], "symbols": "Ni B B Ni Ni B B Ni Ni B B Ni Ni B B Ni Ni B B Ni Ni B B Ni Ni B B Ni Ni B B Ni Ni B B Ni Ni Ni Ni Ni Ni Ni Ni Ni Ni Ni Ni Ni Ni Ni Ni Ni Ni Ni Ni Ni Ni Ni Ni Ni Ni Ni Ni Ni Ni Ni", "substrate_atoms": 36, "positions_from_the_learned_potential_A": [[0.0, 3.7, 6.6], [-4.36, 2.22, 7.01], [-1.45, 3.7, 8.04], [-2.91, 5.18, 8.65], [-1.46, 3.7, 10.14], [-2.91, 5.18, 10.7], [-2.91, 3.7, 11.71], [-1.46, 5.18, 12.26], [0.02, 3.72, 13.71], [-1.43, 5.13, 14.36], [-1.6, 3.65, 16.49], [-2.96, 5.15, 15.77], [-2.91, 3.7, 6.6], [1.45, 2.22, 7.01], [-4.36, 3.7, 8.04], [-0.0, 2.22, 8.65], [-4.36, 3.7, 10.14], [0.0, 2.22, 10.7], [-0.0, 0.74, 11.71], [1.46, 2.21, 12.26], [-2.88, 3.68, 13.76], [1.42, 2.23, 14.32], [-4.39, 3.68, 15.32], [-0.03, 2.32, 15.75], [0.0, 0.74, 6.6], [-1.45, 2.22, 7.01], [-1.45, 0.74, 8.04], [-2.91, 2.22, 8.65], [1.45, 3.7, 10.14], [-2.91, 2.22, 10.7], [0.0, 3.7, 11.69], [-1.44, 2.23, 12.24], [-0.05, 0.73, 13.77], [-1.43, 2.24, 14.29], [-1.17, 0.82, 16.5], [-2.8, 2.17, 15.76], [-2.31, 1.21, 27.96], [-0.96, 0.82, 25.95], [0.98, 2.79, 23.93], [-2.31, 1.21, 21.92], [-0.96, 0.82, 19.91], [0.98, 2.79, 17.9], [-4.06, 2.98, 27.96], [-2.7, 2.59, 25.95], [-0.76, 4.56, 23.93], [-4.06, 2.98, 21.92], [-2.7, 2.59, 19.91], [-0.76, 4.56, 17.9], [-1.73, 3.58, 27.96], [-0.38, 3.18, 25.95], [-1.34, 2.2, 23.93], [-1.73, 3.58, 21.92], [-0.38, 3.18, 19.91], [-1.34, 2.2, 17.9], [0.01, 1.8, 27.96], [1.37, 1.41, 25.95], [0.4, 0.42, 23.93], [0.01, 1.8, 21.92], [1.37, 1.41, 19.91], [0.4, 0.42, 17.9], [2.34, 2.39, 27.96], [-2.12, 4.96, 25.95], [-3.09, 3.97, 23.93], [2.34, 2.39, 21.92], [-2.12, 4.96, 19.91], [-3.09, 3.97, 17.9]], "relaxed_positions_A": [[0.0, 3.7, 6.6], [-4.36, 2.22, 7.01], [-1.45, 3.7, 8.04], [-2.91, 5.18, 8.65], [-1.46, 3.7, 10.14], [-2.91, 5.18, 10.7], [-2.91, 3.7, 11.71], [-1.46, 5.17, 12.28], [0.01, 3.71, 13.73], [-1.43, 5.11, 14.37], [-1.55, 3.67, 16.45], [-2.96, 5.14, 15.75], [-2.91, 3.7, 6.6], [1.45, 2.22, 7.01], [-4.36, 3.7, 8.04], [-0.0, 2.22, 8.65], [-4.36, 3.7, 10.14], [0.0, 2.22, 10.7], [-0.0, 0.74, 11.71], [1.45, 2.22, 12.27], [-2.9, 3.66, 13.77], [1.41, 2.24, 14.32], [-4.39, 3.67, 15.33], [-0.02, 2.32, 15.78], [0.0, 0.74, 6.6], [-1.45, 2.22, 7.01], [-1.45, 0.74, 8.04], [-2.91, 2.22, 8.65], [1.45, 3.7, 10.14], [-2.91, 2.22, 10.7], [0.0, 3.7, 11.7], [-1.45, 2.23, 12.27], [-0.03, 0.75, 13.77], [-1.44, 2.24, 14.32], [-1.26, 0.79, 16.45], [-2.83, 2.15, 15.79], [-2.28, 1.27, 27.95], [-0.93, 0.88, 25.94], [1.01, 2.85, 23.93], [-2.29, 1.24, 21.92], [-0.94, 0.82, 19.92], [1.0, 2.76, 17.98], [-4.03, 3.05, 27.95], [-2.67, 2.65, 25.94], [-0.73, 4.63, 23.93], [-4.05, 3.01, 21.92], [-2.69, 2.61, 19.93], [-0.79, 4.54, 17.99], [-1.7, 3.64, 27.95], [-0.34, 3.25, 25.94], [-1.31, 2.26, 23.93], [-1.72, 3.61, 21.93], [-0.37, 3.18, 19.95], [-1.37, 2.2, 17.87], [0.04, 1.87, 27.95], [1.4, 1.47, 25.94], [0.43, 0.48, 23.93], [0.03, 1.82, 21.93], [1.38, 1.39, 19.92], [0.41, 0.44, 17.79], [2.37, 2.46, 27.95], [-2.09, 5.02, 25.94], [-3.06, 4.04, 23.93], [2.35, 2.42, 21.92], [-2.14, 4.97, 19.91], [-3.1, 3.93, 17.85]], "largest_force_eV_per_A": 0.054}, "notes_on_the_results": {"warnings": ["The crystals have begun to react or mix, and the values include that. These atoms have lost at least half of their shortest bonds to their own crystal, and are bonded to the other: 2 B of NiB (from B to Ni)."]}, "run_times": ["structure search with the learned potential PET-MAD and D3 (66 atoms): 162 s on 16 vCPUs (AMD EPYC).", "r²SCAN+rVV10 relaxation of a slab in our DFT code, 3 runs (30 to 66 atoms): 28 to 702 s each on 16 vCPUs (AMD EPYC, Intel Xeon).", "r²SCAN+rVV10 single point of a slab in our DFT code, 3 runs (30 to 66 atoms): 40 to 393 s each on 16 vCPUs (AMD EPYC)."]}